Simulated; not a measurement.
{"formula": "Sr2Rh4SbAs3", "space_group": "P-4m2", "property": "magnetic ground state among collinear orders", "method": {"name": "r²SCAN", "program": "dft", "known_error": "On metals with no moment on V to Ni or in an f shell in our tests, it told rightly whether a magnet has a net moment or is an antiferromagnet in 4 of 7, gave moments to 7 of 18 that have no magnetic order, and made weak magnets' moments several times too large. Its competing phases and elements may have used any of our builds. Put on one zero, their energies agreed within 0.13 meV per atom in nine of ten, but about one magnetic run in fifty ended in another state."}, "notes": ["The moments are spins alone, and a site's is that within a sphere whose radius is about 0.4 of its atom's shortest bond.", "A label such as Rh1 counts that element's sites, in the structure's order.", "The values with spin–orbit coupling rest on a further run, with no atom moved and the spins started along c. All the others leave it out.", "The polarisation is averaged over about 0.1 eV.", "The magnetic orders were compared without spin–orbit coupling, which is strong on Rh, and can change which is lowest."], "caution": "Some of these results are doubtful; see the notes after them.", "values": {"magnetic_order": "ferromagnetic", "kind_of_order_is_decided_in_this_method": false, "net_moment_μB_per_formula_unit": 0.68, "magnetisation_T": 0.041, "site_moments_μB": {"Rh1": 0.31, "Rh2": 0.31}, "spin_polarisation_at_fermi_level_percent": 14, "with_spin_orbit": {"sizes_of_spin_moments_μB": {"Rh": {"from": 0.01, "to": 0.29}}, "net_spin_moment_μB_per_formula_unit": 0.6}, "without_it_on_the_same_k_points": {"sizes_of_spin_moments_μB": {"Rh": {"from": 0.01, "to": 0.3}}, "net_spin_moment_μB_per_formula_unit": 0.63}, "list_of_orders": [{"order": "parallel spins", "energy_meV_per_magnetic_atom": 0}, {"order": "spins opposed in none of the Rh1–Rh2 pairs at 3.10 Å, none of the Rh2–Rh2 pairs at 4.38 Å and all of the Rh1–Rh1 pairs at 10.20 Å", "energy_meV_per_magnetic_atom": 0.0}, {"order": "spins opposed in 1/4 of the Rh1–Rh2 pairs at 3.10 Å, half of the Rh2–Rh2 pairs at 4.38 Å and none of the Rh1–Rh1 pairs at 10.20 Å (0.2 μB on Rh)", "energy_meV_per_magnetic_atom": 11.7}]}, "structure": {"cell": {"a": 4.381, "c": 10.196}, "sites": [["Sr", "2g", 0, 0.5, 0.2464], ["Rh", "1a", 0, 0, 0], ["Rh", "1b", 0.5, 0.5, 0], ["Rh", "2g", 0, 0.5, 0.6317], ["Sb", "1c", 0.5, 0.5, 0.5], ["As", "1d", 0, 0, 0.5], ["As", "2g", 0, 0.5, 0.8753]], "relaxed_in": "r²SCAN", "starting_structure": "a calculated one from the Alexandria database"}, "ground_state": {"method": "r²SCAN", "program": "dft", "energy_above_hull_meV_per_atom": 70}, "notes_on_the_results": {"notes": ["By their coarse meshes of k-points, the list's energies can be several meV off.", "The magnetic order is undecided, since the lowest states are too close to rank with confidence. One of them has opposed spins and no net moment, and the values are for another. DFT often gives a metal weak moments that the real one lacks, so this one's may not be real.", "No state is clearly lower than this one, of those found from 11 collinear starts. The list's distances and energies, per magnetic atom, are from rougher runs with fewer k-points, on the structure relaxed from parallel spins. With the full k-points, and relaxed only where that promised a gain, the best other state lies 0.1 meV per magnetic atom lower. That is so slight that parallel spins are shown by convention. The list leaves out further states, from +12.8 up. The atoms that count as magnetic here are half of the Rh."]}}